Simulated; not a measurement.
{"material": "amorphous C₄₅N₂₆Si₂₁H₈ at 2.887 g/cm³", "nominal_atomic_percent": {"C": 45.0, "H": 8.0, "N": 26.0, "Si": 21.0}, "how_its_cells_were_made": "Learned potentials (NEPs) cooled 6 melts of about 106 atoms (starting temperature 4000 K) at 8.8 to 35 K/ps, at the stated density. Of several coolings of each, the amorphous one of lowest energy was annealed by the learned potential PET-MAD. The amorphous ones were 5 from NEP89. VASP, in r²SCAN+rVV10 without spin, then relaxed each glass's atoms at 0 K. Springs hindered gas molecules from forming while it was hot. The density is an input. So fast a quench leaves far more dangling bonds than a real film has, and the composition may really crystallise or unmix.", "caution": "Some of these results are doubtful; see the notes after them.", "remarks": ["Some of these results are doubtful; see the notes after them."], "cell": "Number 5 of 5. One cell's values scatter about the glass's.", "atoms_in_the_cell": {"C": 47, "H": 9, "N": 27, "Si": 22}, "structure": {"method": "A learned potential's quench, last relaxed in r²SCAN+rVV10 by our DFT code.", "cubic_cell_side_angstrom": 9.665, "positions_angstrom": {"C": [[6.91, 4.36, 4.36], [6.07, 4.06, 1.67], [5.65, 5.26, 2.43], [7.65, 4.61, 8.47], [6.43, 7.91, 7.85], [7.59, 3.28, 6.42], [5.68, 2.18, 7.93], [1.66, 1.24, 4.81], [5.82, 9.06, 8.51], [6.1, 1.26, 2.18], [6.31, 6.75, 8.57], [7.69, 6.77, 6.04], [4.44, 6.83, 0.82], [6.7, 5.63, 6.49], [0.49, 2.15, 4.78], [5.36, 1.25, 4.44], [6.29, 5.42, 3.64], [7.28, 1.97, 5.71], [6.44, 1.26, 3.5], [4.93, 2.04, 6.67], [3.06, 1.47, 5.15], [4.15, 7.69, 2.0], [5.9, 6.86, 0.33], [7.06, 3.28, 2.22], [4.89, 0.61, 1.64], [7.93, 9.24, 6.41], [3.55, 1.94, 6.38], [3.59, 9.49, 3.49], [1.26, 0.12, 4.16], [6.96, 2.1, 1.3], [7.69, 1.92, 4.17], [4.43, 9.06, 2.45], [5.96, 3.14, 0.52], [6.8, 0.31, 9.02], [7.67, 3.4, 3.54], [7.07, 4.39, 5.74], [6.8, 5.57, 7.96], [9.13, 1.44, 3.85], [7.47, 0.87, 6.74], [4.43, 6.12, 2.18], [3.99, 0.94, 4.26], [6.82, 1.23, 7.91], [8.05, 3.46, 7.74], [5.78, 1.84, 5.6], [7.39, 8.03, 6.8], [2.25, 8.8, 3.73], [5.35, 3.1, 8.97]], "H": [[0.04, 2.31, 5.76], [9.34, 1.75, 2.8], [5.17, 0.26, 0.65], [6.33, 7.78, 0.74], [6.21, 8.7, 3.17], [8.69, 9.22, 5.65], [6.44, 6.07, 0.83], [4.13, 3.23, 4.09], [4.47, 7.89, 6.1]], "N": [[3.63, 8.48, 6.15], [3.12, 4.58, 7.19], [2.57, 7.26, 8.33], [3.03, 6.29, 4.74], [1.51, 7.09, 1.24], [1.92, 0.15, 7.8], [1.45, 4.84, 2.78], [0.47, 5.6, 8.14], [2.15, 9.65, 0.87], [8.6, 8.86, 1.57], [2.43, 2.53, 2.1], [9.54, 0.03, 3.94], [6.89, 8.25, 3.77], [9.32, 6.93, 3.67], [9.45, 1.11, 9.39], [0.17, 3.66, 0.39], [1.02, 2.85, 7.5], [0.07, 8.19, 8.89], [8.94, 4.08, 3.27], [2.72, 4.75, 0.23], [0.91, 7.55, 6.13], [3.71, 4.1, 4.37], [0.62, 4.91, 5.54], [5.38, 6.14, 5.98], [4.57, 9.27, 8.63], [8.8, 6.1, 1.11], [3.01, 2.25, 9.16]], "Si": [[1.7, 3.75, 1.27], [9.53, 7.6, 0.78], [0.72, 3.86, 4.17], [0.94, 7.21, 7.81], [3.62, 3.85, 8.77], [2.38, 8.34, 1.96], [9.47, 2.63, 8.69], [9.44, 5.58, 2.61], [1.33, 4.49, 7.07], [3.92, 5.18, 5.73], [3.27, 8.7, 7.76], [8.06, 0.62, 0.61], [9.09, 5.06, 9.46], [8.54, 8.44, 3.26], [9.46, 6.47, 5.38], [1.02, 9.62, 9.21], [2.35, 1.77, 7.68], [6.39, 6.88, 4.67], [2.77, 6.45, 0.13], [3.15, 1.45, 1.06], [2.4, 7.75, 5.22], [3.11, 5.33, 3.33]]}}, "density": {"method": "It's an input.", "g_per_cm3": 2.89}, "pressure": {"method": "The static pressure at that density, in r²SCAN+rVV10 by our DFT code.", "known_error": "It was within 1.5 GPa of VASP's in 19 films. It depends on the quench, and isn't a prediction of a deposited film's stress.", "gpa": 7.5}, "thermal_conductivity": {"method": "Calculated by the harmonic theory of Allen and Feldman, in r²SCAN+rVV10 without spin, by our plane-wave PAW DFT code. That relaxed the cell's atoms again at its volume, to 0.003 eV/Å, and found its force constants by perturbation theory, at 500 eV and the k-point (¼, ¼, ¼). They were interpolated to 4×4×4 wavevectors. The long-ranged forces of the Born charges are left out in this cell, where the filled and empty levels at that k-point, which may be a defect's, lie within 0.5 eV, and the levels there are smeared by 0.05 eV. A mode's diffusivity sums its couplings to the others by the heat flux, and we gave that sum's delta function a Gaussian's standard deviation of 2.3 meV, which is four spacings of the lower half of the modes. The modes have Bose–Einstein statistics, and the structure is frozen at every temperature. Anharmonicity, the long free paths of sound waves, any electrons' heat and a film's interfaces are left out.", "known_error": "It failed its check, and can read far too low. For 17 films of silicon nitride, silicon and carbon at room temperature, it gave a median 0.7 of the measured value, and 0.4 to 1.0 for eight in ten. It told them apart no better than one constant does. Hydrogenated silicon came out at a third of the measured value, and a bulk diamond-like carbon at under a tenth. Three carbon films read 0.8 to 1.5 at room temperature, and 0.4 to 0.9 at 100 K.", "cautions": ["Some of these results are doubtful; see the notes after them."], "at_300_k_w_per_m_k": 1.39, "along_x_y_and_z_at_300_k_w_per_m_k": [1.16, 1.52, 1.5], "by_temperature_w_per_m_k": {"100 K": 0.456, "150 K": 0.77, "200 K": 1.03, "250 K": 1.23, "300 K": 1.39, "400 K": 1.62, "500 K": 1.75, "600 K": 1.84}, "notes_on_the_results": {"cautions": ["In this cell, halving or doubling the Gaussian changes the value at 100 K by 24%."]}}, "notes_on_the_results": {"caution": ["Some or all of this glass's cells have partly unmixed, into domains about as wide as a cell. So the values can depend on the cell's size, and needn't be a uniform glass's."], "remarks": ["1 of the 6 melts ended with crystallites or stacked layers, and is left out."]}, "run_times": ["r²SCAN+rVV10 relaxation, perturbation theory and Allen–Feldman sums in our DFT code (105 atoms): 436 s on 16 vCPUs (AMD EPYC)."]}